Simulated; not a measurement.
{"formula": "MgRh5Zn4", "space_group": "P4/mmm", "property": "optical response and colour of a metal", "method": {"name": "r²SCAN", "program": "dft", "known_error": "In our tests on 21 metals, its reflectance near 633 nm missed the measured one by 4 percentage points in the median, but by 19 to 28 in copper, TiN and AuAl₂, and in an earlier test by 38 in VN."}, "notes": ["The spectrum is that of independent particles, without local fields or spin–orbit coupling. The free electrons' damping isn't calculated, but taken as 0.1 eV. The transitions between bands are smeared by 0.1 eV, and their lifetimes, which would smooth peaks and dips, are left out.", "A reflectance is a flat surface's at normal incidence, and the colour is that of its mirror reflection in daylight. They and ε are means over polarisations. The film is free-standing and has that mean ε, and the sunlight is AM1.5G. The sphere is far smaller than the wavelength, and a value for a range is a mean over photon energy. The dip is the lowest clear local minimum from 390 to 750 nm, and its place is only rough.", "The lowest plasmon is taken as the first energy at which ε₁ rises through zero with an ε₂ under 2, or under 5 if that zero is sharp. The strongest peak of energy loss can lie far higher. Over 8 eV ε₁ often grazes zero, so the plasmon can be many eV wide, and another zero could have counted. Its energy hasn't been tested against measurement."], "values": {"unscreened_plasma_energy_of_free_electrons_eV": 6.75, "least_unscreened_plasma_energy_over_polarisations_eV": 6.03, "polarisation_of_plasmon_and_onset": "across c", "lowest_plasmon_eV": 15.91, "interband_onset_eV": null, "reflectance_percent": {"450 nm": 50, "550 nm": 46, "633 nm": 46, "650 nm": 48}, "permittivity_at_633_nm": {"ε1": -1.7, "ε2": 9.8}, "dip_in_reflectance": {"wavelength_nm": 600, "reflectance_percent": 44}, "interband_ε2": {"0.5 eV": 49, "0.75 eV": 21, "1 eV": 16, "1.25 eV": 9.9, "1.5 eV": 8.0, "2 eV": 9.6, "3 eV": 11, "5 eV": 4.5}, "plasmonic_quality_−ε1/ε2_at_633_nm": 0.17, "colour_CIELAB": {"L*": 74, "a*": -1, "b*": -4, "C*": 4}, "sunlight_absorbed_by_an_opaque_piece_percent": 34, "daylight_through_a_10_nm_film_percent": 34, "width_of_hyperbolic_range_eV": 0.0, "absorption_of_a_small_sphere_in_water_um2_per_um3": {"400 to 700 nm": 21, "700 to 1350 nm": 6.4}, "mean_interband_ε2_from_800_to_2500_nm": 18}, "structure": {"cell": {"a": 3.009, "c": 15.001}, "sites": [["Mg", "1a", 0, 0, 0], ["Rh", "1d", 0.5, 0.5, 0.5], ["Rh", "2h", 0.5, 0.5, 0.1072], ["Rh", "2h", 0.5, 0.5, 0.3029], ["Zn", "2g", 0, 0, 0.2043], ["Zn", "2g", 0, 0, 0.4015]], "relaxed_in": "r²SCAN", "starting_structure": "a calculated one from the Alexandria database"}, "ground_state": {"method": "r²SCAN", "program": "dft", "energy_above_hull_meV_per_atom": 5, "magnetic_order": "none"}, "notes_on_the_results": {"notes": ["The free electrons' plasma energy is 6.75 eV (7.1 across c and 6.0 along c). The plasmon is given for light polarised across c, where the crystal conducts best. That polarisation's ε₁ first rises through zero at 2.09 eV, but with an ε₂ of 11 that is too damped to count as a plasmon. The lowest zero that is sharp, or has little loss, is the plasmon at 15.91 eV.", "Up to 8 eV, the mean ε₂ of the transitions between bands has local peaks of 14 at 2.4 eV and 8.1 at 5.6 eV. For light polarised across c, the ε₂ of the transitions between bands is already over 1 at 0.3 eV, the lowest energy that is looked at, so no onset is given. A clear window, in which it stays under 1 just above the plasmon, is looked for only where the plasmon lies under 5 eV.", "Between 0.5 and 5 eV, a small sphere of it in water absorbs with its most prominent peak at 4.34 eV, where its cross-section for each volume is 70 μm² per μm³ and ε is −0.90 + 5.2i. The sphere's plasmon needs ε₁ near −3.5 and a small ε₂.", "From 6.57 eV to 6.76 eV, ε₁ is negative for one polarisation and positive for another, and that is the widest of several such stretches. But to count as hyperbolic it has to be larger in size than ε₂ in both, and no such range is 0.05 eV wide. Within that stretch it comes nearest at 6.72 eV, where ε is 0.11 + 4.4i across c and −0.11 + 3.7i along c."]}, "run_times": {"this_property": ["r²SCAN single point with independent-particle optics (10 atoms, 392 k-points, 142 bands, k·p interpolation between the k-points): 2.0 min on 4 vCPUs (AMD EPYC)."]}}